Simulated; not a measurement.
{"series": "Core levels after adsorption of the compounds M(NMe2)4 on bare Al(111)", "what_changes": "the central atom M", "about": "These values are gathered from the members' own records, and the series may have further members that aren't given here. A pair of members is compared in the methods that have both. The methods disagree on it if two put it in opposite orders, each by more than any stated margin, and it's otherwise too close to tell if one is within that margin. Signs are counted likewise. A percentage is null where the mean size is within the margin. Agreement between methods doesn't show that they're right.", "quantities": [{"quantity": "shift of the named atom's line from the free molecule's, in eV", "methods_and_checks": ["Plane-wave PAW DFT in VASP 6.6.1, as the difference of total energies with and without a core hole, corrected on a surface for the hole's periodic images. Each functional takes the same structure, which r²SCAN+rVV10 in our DFT code relaxed, mostly from a learned potential's proposal. Each element's binding energies are tied to one measured line, so the functionals' agreement on their size shows little, and it's their changes between members that test them. The runs have a frozen core, and on our test molecules r²SCAN's 2p shifts of Al, Si, P and S were on average 6 to 7% larger than all-electron PySCF's, by up to 0.6 eV, and some metals' were off by as large a share or more. A small shift whose initial- and final-state parts nearly cancel can be off by a larger one. A member with unlike atoms of an element gives the sort that its note names. Unless the quantity names an element, that atom can be of another element from one member to the next, as the one that binds comes first. Outside metals each face has its own zero, its vacuum level, so a change of binding energy between faces includes that of their potentials, and spectra wouldn't show it as it stands. Members can differ in their site and coverage, and their own records have the known errors."], "members": [{"member": "Ti(NMe2)4", "note": "2p3/2 of Ti in Ti(NMe2)4, bonded to 4 N, and to 2 Al of the surface; counted from free Ti(NMe2)4's Ti bonded to 4 N; its own record has a doubt; its sort is unchecked against measurements. The runs have no spin, and for such a Ti cases with and without spin compare poorly.", "RPBE": -1.31, "PBEsol": -1.13}, {"member": "Zr(NMe2)4", "note": "3d5/2 of Zr in Zr(NMe2)4, bonded to 4 N, and to 2 Al of the surface; counted from free Zr(NMe2)4's Zr bonded to 4 N; its sort is unchecked against measurements", "r²SCAN": -0.71, "RPBE": -0.76, "PBEsol": -0.64}, {"member": "Sn(NMe2)4", "note": "3d5/2 of Sn in Sn(NMe2)4, bonded to 2 N, and to Al of the surface; counted from free Sn(NMe2)4's Sn bonded to 4 N; its own record has a doubt; its sort is unchecked against measurements", "r²SCAN": -2.06, "RPBE": -2.08, "PBEsol": -1.99}, {"member": "Hf(NMe2)4", "note": "4f7/2 of Hf in Hf(NMe2)4, bonded to 4 N, and to 2 Al of the surface; counted from free Hf(NMe2)4's Hf bonded to 4 N; its sort is unchecked against measurements", "r²SCAN": -0.32, "RPBE": -0.37, "PBEsol": -0.28}]}, {"quantity": "N 1s binding energy from the Fermi level, in eV", "methods_and_checks": ["Plane-wave PAW DFT in VASP 6.6.1, as the difference of total energies with and without a core hole, corrected on a surface for the hole's periodic images. Each functional takes the same structure, which r²SCAN+rVV10 in our DFT code relaxed, mostly from a learned potential's proposal. Each element's binding energies are tied to one measured line, so the functionals' agreement on their size shows little, and it's their changes between members that test them. The runs have a frozen core, and on our test molecules r²SCAN's 2p shifts of Al, Si, P and S were on average 6 to 7% larger than all-electron PySCF's, by up to 0.6 eV, and some metals' were off by as large a share or more. A small shift whose initial- and final-state parts nearly cancel can be off by a larger one. A member with unlike atoms of an element gives the sort that its note names. Unless the quantity names an element, that atom can be of another element from one member to the next, as the one that binds comes first. Outside metals each face has its own zero, its vacuum level, so a change of binding energy between faces includes that of their potentials, and spectra wouldn't show it as it stands. Members can differ in their site and coverage, and their own records have the known errors."], "members": [{"member": "Ti(NMe2)4", "note": "1s of N in Ti(NMe2)4, bonded to 2 C and Ti, and to Al of the surface; its own record has a doubt; its sort is unchecked against measurements", "r²SCAN": 398.6, "RPBE": 398.58, "PBEsol": 398.75}, {"member": "Zr(NMe2)4", "note": "1s of N in Zr(NMe2)4, bonded to 2 C and Zr, and to Al of the surface; its sort is unchecked against measurements", "r²SCAN": 398.64, "RPBE": 398.62, "PBEsol": 398.77}, {"member": "Sn(NMe2)4", "note": "1s of N in Sn(NMe2)4, bonded to 2 C, and to Al of the surface; its own record has a doubt; its sort is unchecked against measurements", "r²SCAN": 397.98, "RPBE": 397.99, "PBEsol": 398.16}, {"member": "Hf(NMe2)4", "note": "1s of N in Hf(NMe2)4, bonded to 2 C and Hf, and to Al of the surface; its sort is unchecked against measurements", "r²SCAN": 398.75, "RPBE": 398.74, "PBEsol": 398.89}], "agreement": {"margin": 0.1, "all methods": {"on_each_member's_sign": {"agree": 4, "disagree": 0}, "on_each_pair's_order": {"agree": 5, "disagree": 0, "too_close_to_tell": 1}}, "RPBE against r²SCAN": {"on_each_member's_sign": {"agree": 4, "disagree": 0}, "on_each_pair's_order": {"agree": 5, "disagree": 0, "too_close_to_tell": 1}, "mean_difference": -0.01, "mean_absolute_difference_as_percent_of_the_mean_size": 0.0, "mean_absolute_difference_in_changes_between_members_as_percent_of_their_mean_size": 4.3}, "PBEsol against r²SCAN": {"on_each_member's_sign": {"agree": 4, "disagree": 0}, "on_each_pair's_order": {"agree": 5, "disagree": 0, "too_close_to_tell": 1}, "mean_difference": 0.15, "mean_absolute_difference_as_percent_of_the_mean_size": 0.0, "mean_absolute_difference_in_changes_between_members_as_percent_of_their_mean_size": 6.8}}}, {"quantity": "C 1s binding energy from the Fermi level, in eV", "methods_and_checks": ["Plane-wave PAW DFT in VASP 6.6.1, as the difference of total energies with and without a core hole, corrected on a surface for the hole's periodic images. Each functional takes the same structure, which r²SCAN+rVV10 in our DFT code relaxed, mostly from a learned potential's proposal. Each element's binding energies are tied to one measured line, so the functionals' agreement on their size shows little, and it's their changes between members that test them. The runs have a frozen core, and on our test molecules r²SCAN's 2p shifts of Al, Si, P and S were on average 6 to 7% larger than all-electron PySCF's, by up to 0.6 eV, and some metals' were off by as large a share or more. A small shift whose initial- and final-state parts nearly cancel can be off by a larger one. A member with unlike atoms of an element gives the sort that its note names. Unless the quantity names an element, that atom can be of another element from one member to the next, as the one that binds comes first. Outside metals each face has its own zero, its vacuum level, so a change of binding energy between faces includes that of their potentials, and spectra wouldn't show it as it stands. Members can differ in their site and coverage, and their own records have the known errors."], "members": [{"member": "Ti(NMe2)4", "note": "1s of C in Ti(NMe2)4, bonded to 3 H and N; its own record has a doubt; its sort is unchecked against measurements", "r²SCAN": 285.8, "RPBE": 285.74, "PBEsol": 285.73}, {"member": "Zr(NMe2)4", "note": "1s of C in Zr(NMe2)4, bonded to 3 H and N; its sort is unchecked against measurements", "r²SCAN": 285.83, "RPBE": 285.77, "PBEsol": 285.75}, {"member": "Sn(NMe2)4", "note": "1s of C in Sn(NMe2)4, bonded to 3 H and N; only 4 of the 8 such atoms; its own record has a doubt; its sort is unchecked against measurements", "r²SCAN": 285.38, "RPBE": 285.36, "PBEsol": 285.35}, {"member": "Hf(NMe2)4", "note": "1s of C in Hf(NMe2)4, bonded to 3 H and N; its own record has a doubt; its sort is unchecked against measurements. With a hole in every cell the work function is under 2 eV, so the species probably draws too many electrons.", "r²SCAN": 285.82, "RPBE": 285.77, "PBEsol": 285.75}], "agreement": {"margin": 0.1, "all methods": {"on_each_member's_sign": {"agree": 4, "disagree": 0}, "on_each_pair's_order": {"agree": 3, "disagree": 0, "too_close_to_tell": 3}}, "RPBE against r²SCAN": {"on_each_member's_sign": {"agree": 4, "disagree": 0}, "on_each_pair's_order": {"agree": 3, "disagree": 0, "too_close_to_tell": 3}, "mean_difference": -0.0475, "mean_absolute_difference_as_percent_of_the_mean_size": 0.0, "mean_absolute_difference_in_changes_between_members_as_percent_of_their_mean_size": 9.5}, "PBEsol against r²SCAN": {"on_each_member's_sign": {"agree": 4, "disagree": 0}, "on_each_pair's_order": {"agree": 3, "disagree": 0, "too_close_to_tell": 3}, "mean_difference": -0.0625, "mean_absolute_difference_as_percent_of_the_mean_size": 0.0, "mean_absolute_difference_in_changes_between_members_as_percent_of_their_mean_size": 10.9}}}, {"quantity": "shift from the substrate's own line, of a surface atom that the species has changed, in eV", "methods_and_checks": ["Plane-wave PAW DFT in VASP 6.6.1, as the difference of total energies with and without a core hole, corrected on a surface for the hole's periodic images. Each functional takes the same structure, which r²SCAN+rVV10 in our DFT code relaxed, mostly from a learned potential's proposal. Each element's binding energies are tied to one measured line, so the functionals' agreement on their size shows little, and it's their changes between members that test them. The runs have a frozen core, and on our test molecules r²SCAN's 2p shifts of Al, Si, P and S were on average 6 to 7% larger than all-electron PySCF's, by up to 0.6 eV, and some metals' were off by as large a share or more. A small shift whose initial- and final-state parts nearly cancel can be off by a larger one. A member with unlike atoms of an element gives the sort that its note names. Unless the quantity names an element, that atom can be of another element from one member to the next, as the one that binds comes first. Outside metals each face has its own zero, its vacuum level, so a change of binding energy between faces includes that of their potentials, and spectra wouldn't show it as it stands. Members can differ in their site and coverage, and their own records have the known errors."], "members": [{"member": "Ti(NMe2)4", "note": "2p3/2 of surface Al bonded to 6 Al, and to N of the species; its own record has a doubt; its sort is unchecked against measurements", "r²SCAN": 0.27, "RPBE": 0.3, "PBEsol": 0.29}, {"member": "Zr(NMe2)4", "note": "2p3/2 of surface Al bonded to 6 Al, and to N of the species; its sort is unchecked against measurements", "r²SCAN": 0.28, "RPBE": 0.31, "PBEsol": 0.3}, {"member": "Sn(NMe2)4", "note": "2p3/2 of surface Al bonded to 6 Al, and to N of the species; its own record has a doubt; its sort is unchecked against measurements", "r²SCAN": 0.14, "RPBE": 0.18, "PBEsol": 0.17}, {"member": "Hf(NMe2)4", "note": "2p3/2 of surface Al bonded to 6 Al, and to N of the species; its sort is unchecked against measurements", "r²SCAN": 0.3, "RPBE": 0.33, "PBEsol": 0.31}], "agreement": {"margin": 0.1, "all methods": {"on_each_member's_sign": {"agree": 4, "disagree": 0}, "on_each_pair's_order": {"agree": 3, "disagree": 0, "too_close_to_tell": 3}}, "RPBE against r²SCAN": {"on_each_member's_sign": {"agree": 4, "disagree": 0}, "on_each_pair's_order": {"agree": 3, "disagree": 0, "too_close_to_tell": 3}, "mean_difference": 0.0325, "mean_absolute_difference_as_percent_of_the_mean_size": 13.1, "mean_absolute_difference_in_changes_between_members_as_percent_of_their_mean_size": null}, "PBEsol against r²SCAN": {"on_each_member's_sign": {"agree": 4, "disagree": 0}, "on_each_pair's_order": {"agree": 3, "disagree": 0, "too_close_to_tell": 3}, "mean_difference": 0.02, "mean_absolute_difference_as_percent_of_the_mean_size": 8.1, "mean_absolute_difference_in_changes_between_members_as_percent_of_their_mean_size": null}}}]}